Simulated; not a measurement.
{"formula": "TiCoNiGa", "space_group": "F-43m", "property": "relaxed structure and formation energy", "method": {"name": "r²SCAN", "program": "dft", "known_error": "On magnetic metals in our tests, it missed measured formation enthalpies by 0.08 eV per atom and volumes by 2% on average. Its competing phases and elements may have used any of our builds. Put on one zero, their energies agreed within 0.13 meV per atom in nine of ten, but about one magnetic run in fifty ended in another state."}, "notes": ["A learned potential took the relaxation's first steps, and DFT finished it. No distortion of lower symmetry was looked for, except any that an order of spins or orbitals brings, so the crystal may be unstable against one.", "The hull is built from a list of measured and predicted phases of these elements, in the same method. Most of those were relaxed by a learned potential and then loosely by DFT, which in a few left the potential's cell as it was.", "In our tests the cohesive energies of 22 transition metals missed by 0.4 eV per atom on average, and a compound carries its elements' errors in proportion.", "The states at the Fermi level are averaged over about 0.1 eV.", "Our list of phases has no other structure of this formula, so none was compared.", "r²SCAN puts the magnetic metals Cr, Fe and Co too low in energy beside many of their compounds, so one that has been made can seem unstable, most of all where that element is among its competing phases. In our tests, the formation energies of CoSb, Co₂P, Zr₂Co, HfCo₂, FeGe, FeSi and Cr₃Si lay about 0.1 to 0.2 eV per atom above measured ones, but those of Pt's alloys with Cr or Fe (CrPt₃, FePt, FePt₃ and Fe₃Pt) lay about as far below.", "r²SCAN can give a metal moments that are too large, or that the real one lacks, and can choose the wrong order."], "structure": {"cell": {"a": 5.845}, "sites": [["Ti", "4a", 0, 0, 0], ["Co", "4c", 0.25, 0.25, 0.25], ["Ni", "4d", 0.75, 0.75, 0.75], ["Ga", "4b", 0.5, 0.5, 0.5]], "relaxed_in": "r²SCAN", "before_relaxation": {"source": "a calculated one from the Open Quantum Materials Database", "space_group": "F-43m", "cell": {"a": 5.849}, "sites": [["Ti", "4a", 0, 0, 0], ["Co", "4c", 0.25, 0.25, 0.25], ["Ni", "4d", 0.75, 0.75, 0.75], ["Ga", "4b", 0.5, 0.5, 0.5]]}}, "values": {"formation_energy_eV_per_atom": -0.54, "energy_above_hull_meV_per_atom": 0, "cohesive_energy_eV_per_atom": 4.77, "band_gap_eV": 0.0, "states_at_fermi_level_per_eV_per_atom": 0.21, "unenhanced_sommerfeld_coefficient_mJ_per_K2_per_mol_of_atoms": 0.49, "density_g_per_cm3": 7.82, "volume_Å3_per_atom": 12.48, "magnetic_order": "ferromagnetic", "kind_of_order_is_decided_in_this_method": true, "net_moment_μB_per_formula_unit": 2.0, "dimensions_of_bonding": 3, "is_polar": false, "nearest_neighbours_Å": {"Co–Ga": 2.53, "Ti–Co": 2.53, "Ti–Ni": 2.53}, "neighbours": {"Ti": "4 Co at 2.53 Å, 4 Ni at 2.53 Å and 6 Ga at 2.92 Å", "Co": "4 Ti at 2.53 Å, 4 Ga at 2.53 Å and 6 Ni at 2.92 Å", "Ni": "4 Ti at 2.53 Å, 4 Ga at 2.53 Å and 6 Co at 2.92 Å", "Ga": "4 Co at 2.53 Å, 4 Ni at 2.53 Å and 6 Ti at 2.92 Å"}, "lowest_mixture_of_other_formulas": [{"formula": "Co2TiGa", "space_group": "Fm-3m", "share_of_atoms": 0.5, "formation_energy_eV_per_atom": -0.509, "structure_is_from": "the Materials Project"}, {"formula": "Ni2TiGa", "space_group": "Fm-3m", "share_of_atoms": 0.5, "formation_energy_eV_per_atom": -0.555, "structure_is_from": "the Materials Project"}], "energy_above_that_mixture_meV_per_atom": -8}, "notes_on_the_results": {"notes": ["The formation energy is relative to ω-Ti (lower in r²SCAN than its usual form), ferromagnetic fcc Co (lower in r²SCAN than its usual form), ferromagnetic fcc Ni and α-Ga.", "Its electrons could fill whole bands, but these overlap the next by at least 1.10 eV."]}, "run_times": {"relaxation_and_ground_state": ["The learned potential PET-OMat, first guess at the structure, which DFT may not use (4 atoms): 12 s on 4 vCPUs (AMD EPYC).", "r²SCAN single point, 9 runs: from 5 s (4 atoms, 1,024 k-points, light settings) to 44 s (8 atoms, 864 k-points, spin-polarised) on 4 vCPUs (AMD EPYC), summing to 2.4 min.", "r²SCAN single point, 2 runs (16 atoms, spin-polarised): 18 s (256 k-points, light settings) and 29 s (432 k-points) on 16 vCPUs (AMD EPYC).", "r²SCAN relaxation (4 atoms, 9×9×9 k-mesh, spin-polarised, 5 steps): 14 s on 4 vCPUs (AMD EPYC).", "r²SCAN relaxation, 3 runs (spin-polarised): from 11 s (4 atoms, 16×16×16 k-mesh, 2 steps) to 36 s (16 atoms, 196 k-points, 6 steps) on 16 vCPUs (AMD EPYC), summing to 68 s.", "r²SCAN single point with band energies, 2 runs (4 atoms, 16×16×16 k-mesh, spin-polarised): 21 s (bands at 5 k-points) and 23 s (bands at 145 k-points) on 4 vCPUs (AMD EPYC).", "Together these used 45 vCPU-minutes."]}}